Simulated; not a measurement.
{"formula": "Na14Cd2O9", "space_group": "P-3", "property": "orbital make-up of the electronic states", "method": {"name": "r²SCAN, with Löwdin's projections of the states", "program": "our DFT code", "known_error": "In our tests on 61 crystals, our DFT code and VASP agreed within 0.05 eV on a centre and 1 point on a share nine times in ten, but another choice of orbitals often changes a share by 10 to 60% of itself, and typically moves a centre by 0.1 eV, or by 0.3 for an early metal's d and 0.7 for a metal's p."}, "notes": ["Our DFT code projects the states on free atoms' orbitals, made orthogonal by Löwdin's method, and our own script averages over energy, so counts and shares are approximate.", "A shell's centre is the mean energy of the middle 80% of its filled states, over all its element's atoms, and its marks are the means around their 10% and 90% points. Its count includes its share of the bonds, so a formally empty shell has one too.", "What a shell has below the lowest energy that is counted, as in the 2s bands of N, O and F, is left out, so its count can be short.", "In our tests against measurement (in arXiv:1505.05245 and arXiv:2007.11150), r²SCAN put the d states of Zn and Cd 1.6 to 3.2 eV too high.", "Energies are from the valence-band top, and states are counted down to −12 eV, or −17 for Cd 4d. A shell may have gaps between its marks, so its centre is a mean and needn't be a level. Weight in a distant band can pull a mark far out, and the centre too.", "The shares of the highest filled and the lowest empty state are means over any states that are degenerate with them. Those within 0.3 eV can differ, since a flatter band nearby can outweigh that state.", "The remaining notes are on the crystal's structure and ground state.", "The gap of an oxide of Zn, Cd, In or tetravalent Sn in r²SCAN is often half the real one."], "caution": "Some of these results are doubtful; see the notes after them.", "structure": {"cell": {"a": 6.728, "c": 9.374}, "sites": [["Na", "2c", 0, 0, 0.2539], ["Na", "6g", 0.0411, 0.3583, 0.0922], ["Na", "6g", 0.0609, 0.6867, 0.4094], ["Cd", "2d", "1/3", "2/3", 0.7403], ["O", "1a", 0, 0, 0], ["O", "2d", "1/3", "2/3", 0.9753], ["O", "6g", 0.0388, 0.6947, 0.6598]], "relaxed_in": "r²SCAN", "starting_structure": "a calculated one from the Materials Project"}, "values": {"filled_shells": {"Cd 4d": {"electrons_per_atom": 10.0, "centre_eV": -6.43, "lower_mark_eV": -6.5, "upper_mark_eV": -5.6}, "O 2p": {"electrons_per_atom": 5.4, "centre_eV": -0.72, "lower_mark_eV": -2.0, "upper_mark_eV": -0.1}}, "shares_within_0.3_eV_of_the_valence_band_top_percent": {"O 2p": 94, "Cd 4d": 3, "the rest": 3}, "shares_within_0.3_eV_of_the_conduction_band_bottom_percent": {"O 2p": 10, "the rest": 90}, "shares_of_the_highest_filled_state_percent": {"O 2p": 94, "Cd 4d": 4, "the rest": 2}, "shares_of_the_lowest_empty_state_percent": {"O 2p": 5, "the rest": 95}}, "ground_state": {"method": "r²SCAN", "program": "our DFT code", "energy_above_hull_meV_per_atom": 2, "magnetic_order": "none"}, "notes_on_the_results": {"notes": ["The rest of the states lies in shells that aren't named, such as most elements' outer s, or in no orbital, as between the atoms. At the conduction-band bottom it is so large that the named shells are a poor description. Most metals' empty p shells aren't projected on, so their neighbours' counts and shares take in part of that weight."]}, "run_times": {"this_property": ["Our DFT code, r²SCAN single point with density of states (25 atoms, 75 k-points, 600-point k-mesh for the density of states): 28 s on 16 vCPUs (AMD EPYC)."]}}